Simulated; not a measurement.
{"formula": "B6As", "space_group": "R-3m", "property": "point defect", "of": {"defect": "S on As's site"}, "method": {"name": "HSE06 supercell at one k-point, with the atoms held where r²SCAN left them after a search in PBEsol, and corrected for its size", "program": "VASP 6.6.1, with our DFT code for the band gap and the permittivities, our DFT code for the step to the valence-band top, and pydefect 0.10.1 for the correction", "known_error": "Twenty donors' levels were 0.13 eV from measured ones on average, but the eight deeper than 0.1 eV were 0.3 off and the worst 1.2. Any check of this hybrid's levels against measurement, here or in the notes, used r²SCAN's step from the supercell's highest filled level to the valence-band top. None was repeated with the hybrid's own step, which is used here. That step is calculated in our DFT code, and is taken to be the same in VASP."}, "notes": ["Charges from +1 to −1 were calculated, in a supercell of 112 atoms whose images lie 10.6 Å apart. There, at one mean-value k-point, away from Γ, VASP relaxed nine defect structures with PBEsol, and then, with r²SCAN, the best at each charge that the defect held. A relaxation stops, often at its first step in the second functional, once it is predicted to gain under 4 meV more in the first or 8 meV in the second, and that gain is counted. One that runs out of steps may have up to 50 meV left. The size correction (after Kumagai and Oba) uses a static permittivity of 7.5 to 8.2 by axis.", "Only the nearest neighbours are listed, so longer bonds may be left out.", "The remaining notes are on the crystal's structure and ground state.", "The gap in r²SCAN is typically 20 to 30% too narrow, by our tests."], "caution": "Some of these results are doubtful; see the notes after them.", "structure": {"cell": {"a": 6.132, "c": 11.896}, "sites": [["B", "18h", 0.1033, 0.8967, 0.3816], ["B", "18h", 0.1503, 0.8497, 0.5279], ["As", "6c", 0, 0, 0.1004]], "relaxed_in": "r²SCAN", "starting_structure": "a calculated one from the Materials Project"}, "values": {"host_band_gap_eV": 3.4, "stable_charges": [1, 0, -1], "transition_levels": [{"charges": "+1/0", "above_valence_band_eV": 1.96, "below_conduction_band_eV": 1.44}, {"charges": "0/-1", "above_valence_band_eV": 3.03, "below_conduction_band_eV": 0.37}]}, "ground_state": {"method": "r²SCAN", "program": "our DFT code", "energy_above_hull_meV_per_atom": 0, "magnetic_order": "none"}, "notes_on_the_results": {"notes": ["VASP then ran HSE06 on three of the defect's structures and on the perfect cell, with the atoms held. Those are the states that were stable in r²SCAN or might become so, and the hybrid hasn't tested any other charge. The valence-band top is the perfect cell's highest level, moved by HSE06's own step from its k-point to the true top, and the gap of 3.4 eV is HSE06's by our DFT code. The step from the perfect cell's highest filled level to the valence-band top is 0.37 eV, by two HSE06 runs in our DFT code on r²SCAN's structures: the perfect supercell at its one k-point, and the crystal's own cell on a k-mesh. Having only one k-point shifts that level, usually downwards through the exact exchange, and counting the step from it cancels that error.", "As the Fermi level rises through the gap, the defect's charge goes from +1 to 0, then −1. (+1/0) lies 1.96 eV above the valence-band top and 1.44 eV below the conduction-band bottom. (0/−1) lies 3.03 eV above the valence-band top and 0.37 eV below the conduction-band bottom.", "Counting from the valence-band top, the study from r²SCAN's energies, in the same gap, has (+1/0) at 1.96 eV; (0/−1) at 3.04 eV.", "At a charge of +1, it has 3 B at 1.96 Å and 1 As at 2.41 Å, where As had 3 B at 2.00 Å and 1 As at 2.39 Å. At a charge of 0, with one unpaired electron and 54% of the atoms' spin on one As, it has 3 B at 1.91 Å, where As had 3 B at 2.00 Å and 1 As at 2.39 Å (of which 1 As is now 2.75 Å away). At a charge of −1, it has 3 B at 1.88 Å, where As had 3 B at 2.00 Å and 1 As at 2.39 Å (of which 1 As is now 2.95 Å away), and lies 0.5 Å off the site.", "HSE06 often makes so wide a gap too narrow, by a few tenths of an eV or, in the widest, by over 2 eV, so levels may lie further from one edge or both than is given, and one just inside the true gap may be missed."]}, "run_times": {"this_property": ["Our DFT code, r²SCAN single point (14 atoms, 80 k-points): 4 s on 4 vCPUs (AMD EPYC 9R14).", "Our DFT code, HSE06 single point with band energies (14 atoms, 80 k-points, bands at 5 k-points): 41 s on 16 vCPUs (AMD EPYC).", "Our DFT code, r²SCAN single point with band energies (14 atoms, 175 k-points, bands at 4 k-points): 8 s on 4 vCPUs (AMD EPYC).", "Our DFT code, r²SCAN DFPT Γ-point phonons, permittivity and Born charges with their ground state (14 atoms, 5×5×5 k-mesh, further k-points of its own for the field's response): 18 s on 16 vCPUs (AMD EPYC).", "pydefect, finite-size charge corrections, 10 runs: 2 to 3 s each on 4 vCPUs, summing to 23 s.", "Our DFT code, HSE06 single point of the perfect supercell for the step to the valence-band top (112 atoms, 1 k-point): 41 s on 16 vCPUs (Intel Xeon).", "Our DFT code, HSE06 single point with band edges for the step to the valence-band top (14 atoms, 125 k-points): 31 s on 16 vCPUs (Intel Xeon).", "Its runs, timed or not, include those on the perfect crystal, and the semilocal search for the defect's structures."]}}